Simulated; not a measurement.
{"formula": "La2MgMoO6", "space_group": "P-1", "property": "Bader charges", "method": {"name": "r²SCAN+U (U = 2.7 eV on Mo), with Bader's analysis of the density", "program": "our DFT code", "known_error": "In our tests on over 100 crystals, our DFT code's and VASP's mean charges of an element differed by 0.01 e in the median, and by about 0.3 e at most, in perchlorates, where our DFT code's match a calculation with all the electrons."}, "notes": ["A Bader charge is not an oxidation state: in a salt it's usually smaller, and in an alloy it also counts how the atoms share the space.", "Our own script averages the atoms' charges, and gives any maximum of the density on a bond between two like atoms of a non-metal or metalloid to those atoms.", "The remaining notes are on the crystal's structure and ground state.", "The gap in r²SCAN+U may be too narrow, but a U on Mo or W can also open a gap in a crystal that is really a metal.", "r²SCAN+U can choose the wrong magnetic order, or give one to a crystal that really has none."], "caution": "The crystal's structure or ground state is in some doubt; see the notes after the results.", "values": {"mean_charges_e": {"La": 2.13, "Mg": 1.76, "Mo": 2.3, "O": -1.39}, "mean_basin_volumes_Å3": {"La": 18.0, "Mg": 4.4, "Mo": 10.1, "O": 12.7}}, "structure": {"cell": {"a": 5.607, "b": 5.604, "c": 5.598, "alpha": 90.17, "beta": 118.8, "gamma": 119.79}, "sites": [["La", "2i", 0.4898, 0.7377, 0.2357], ["Mg", "1a", 0, 0, 0], ["Mo", "1g", 0, 0.5, 0.5], ["O", "2i", 0.0138, 0.6993, 0.8088], ["O", "2i", 0.0888, 0.8392, 0.3488], ["O", "2i", 0.4966, 0.3063, 0.1987]], "relaxed_in": "r²SCAN+U (U = 2.7 eV on Mo)", "starting_structure": "a calculated one from the Alexandria database"}, "ground_state": {"method": "r²SCAN+U", "program": "our DFT code", "energy_above_hull_meV_per_atom": 0, "magnetic_order": "antiferromagnetic"}, "notes_on_the_results": {"notes": ["The remaining notes are on the crystal's structure and ground state.", "Learned potentials relaxed some other structures of this formula and put them higher, and DFT didn't calculate them, so one may still be lower."]}, "run_times": {"this_property": ["Our DFT code, r²SCAN+U single point with Bader charges (20 atoms, 196 k-points, spin-polarised): 78 s on 16 vCPUs (AMD EPYC)."]}}